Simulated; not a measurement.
{"formula": "LiCe2HO3", "space_group": "Immm", "property": "electric field gradients and quadrupole couplings", "method": {"name": "r²SCAN", "program": "dft", "known_error": "In our tests on 74 crystals, none a known magnet or with a U, 83 quadrupole couplings lay typically 10% from the measured ones, but small ones can be far off, and in four salts with nearly degenerate d orbitals Fe's Mössbauer splittings were mostly 1.6 to 3 times too large."}, "notes": ["The gradients are for atoms at rest. Vzz is the tensor's principal value of largest size. A coupling is the size of eQVzz/h, for the isotope's tabulated quadrupole moment Q (Stone, IAEA, INDC(NDS)-0833, 2021). A site's number counts its element's sites in the structure's order.", "Spin–orbit coupling is left out, which can move the gradients at and beside Ce. In our tests it moved some heavy elements' by next to nothing, and Bi's in Bi₂Se₃ by over half.", "The gradients are those of the magnetic state, whose order, uneven filling of the orbitals or slight distortion can give a site a gradient or an asymmetry that the structure's symmetry forbids. Where it makes a site's atoms differ, the largest is given. An NQR line leaves out the hyperfine field of that order, which would split it.", "Our tests had no ²H. Where water or a CH₃, NH₃ or NH₄ group turns, a measured coupling is an average, and can be far smaller.", "The remaining notes are on the crystal's structure and ground state.", "r²SCAN leaves the 4f electron of trivalent Ce at the Fermi level, which can make an insulator a metal. A partly filled 4f shell has several states in r²SCAN, and a calculation can end in one that is up to 0.1 eV per atom above the lowest.", "Beside the open 4f shell of trivalent Ce, Eu or Yb, the gap in r²SCAN usually opens at the 4f levels, and was 4 to 8 times too narrow in our tests on five oxides.", "r²SCAN can choose the wrong magnetic order, or give one to a crystal that really has none."], "caution": "Some of these results are doubtful; see the notes after them.", "values": {"sites": {"Li": {"Vzz_1e21_V_per_m2": -0.28, "asymmetry": 0.49, "Vzz_axis": "along b (towards a neighbouring O)", "isotope": "7Li", "quadrupole_coupling_size_MHz": 0.275, "highest_NQR_line_MHz": 0.143}, "Ce": {"Vzz_1e21_V_per_m2": null}, "O1": {"Vzz_1e21_V_per_m2": -3.03, "asymmetry": 0.04, "isotope": "17O", "quadrupole_coupling_size_MHz": 1.88, "highest_NQR_line_MHz": 0.563}, "O2": {"Vzz_1e21_V_per_m2": -2.02, "asymmetry": 0.29, "isotope": "17O", "quadrupole_coupling_size_MHz": 1.25, "highest_NQR_line_MHz": 0.369}, "H": {"Vzz_1e21_V_per_m2": 0.26, "asymmetry": 0.16, "isotope": "2H", "quadrupole_coupling_size_MHz": 0.018, "highest_NQR_line_MHz": 0.014}}}, "structure": {"cell": {"a": 3.505, "b": 3.734, "c": 12.737}, "sites": [["Li", "2a", 0, 0, 0], ["Ce", "4i", 0, 0, 0.363], ["O", "2d", 0.5, 0, 0.5], ["O", "4i", 0, 0, 0.1771], ["H", "2b", 0, 0.5, 0.5]], "relaxed_in": "r²SCAN", "starting_structure": "a calculated one from the Materials Project"}, "ground_state": {"method": "r²SCAN", "program": "dft", "energy_above_hull_meV_per_atom": 1, "magnetic_order": "ferromagnetic", "kind_of_order_is_decided_in_this_method": false}, "notes_on_the_results": {"notes": ["In 10²¹ V/m², Vzz comes out as −10.6 (asymmetry 0.98) at Ce. That isn't given as a value, since the f shell may be partly filled, and this calculation can't be relied on for which of its orbitals are filled.", "Where the asymmetry is near 1, Vzz's sign and axis say little.", "The remaining notes are on the crystal's structure and ground state.", "The magnetic order is undecided, since the lowest states are too close to rank with confidence.", "A distortion to a lower symmetry shifts atoms by up to 0.06 Å, which is averaged out in the structure that is given."]}, "run_times": {"this_property": ["r²SCAN single point with electric field gradients, 2 runs (28 atoms, spin-polarised): 4.0 min (175 k-points) and 8.7 min (324 k-points) on 16 vCPUs (AMD EPYC)."]}}